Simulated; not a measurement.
{"formula": "BaSrIn", "space_group": "C2/m", "property": "plasma frequency and Fermi velocity", "method": {"name": "r²SCAN", "program": "The DFT code and BoltzTraP2 26.3.1", "known_error": "In our tests on 28 metals, its plasma frequencies missed the measured ones by 13% in the median and were mostly too high, most of all in the magnets Fe and FeSn, at 1.7 and 2.6 times the measured."}, "notes": ["BoltzTraP2 interpolated the bands from 1504 irreducible k-points. The sums over the Fermi surface are at 300 K, without spin–orbit coupling. The plasma frequency is Drude's, unscreened. All electrons are taken to have one mean free path λ, which isn't calculated. Correlations that make electrons heavier are left out.", "These are the figures of the magnetic order that is given, and can change much with that order."], "caution": "The crystal's structure or ground state is in some doubt; see the notes after the results.", "values": {"plasma_frequency_eV": 1.08, "rms_fermi_velocity_1e5_m_per_s": 2.42, "resistivity_times_mean_free_path_1e-16_ohm_m2": 113, "lowest_plasma_frequency_eV": 0.77, "highest_plasma_frequency_eV": 1.49, "resistivity_times_mean_free_path_along_best_axis_1e-16_ohm_m2": 64.4, "resistivity_times_mean_free_path_along_worst_axis_1e-16_ohm_m2": 183, "spin_polarisation_of_current_percent": 95}, "structure": {"cell": {"a": 17.758, "b": 4.869, "c": 6.792, "beta": 101.25}, "sites": [["Ba", "4i", 0.0835, 0, 0.2846], ["Sr", "4i", 0.3369, 0, 0.177], ["In", "4i", 0.2652, 0, 0.6398]], "relaxed_in": "r²SCAN", "starting_structure": "a calculated one from the Alexandria database"}, "ground_state": {"method": "r²SCAN", "program": "dft", "energy_above_hull_meV_per_atom": 53, "magnetic_order": "ferrimagnetic"}, "notes_on_the_results": {"notes": ["The plasma frequency is 1.49 eV at 11° from a, 0.84 at 11° from the normal to the ab plane and 0.77 along b, with a root mean square of 1.08.", "The resistivity times λ is 64.4 × 10⁻¹⁶ Ω m² at 14° from a, 176 at 14° from the normal to the ab plane and 183 along b, with a harmonic mean of 113.", "The mean plasma frequency is 0.17 eV for the spin of the positive moments and 1.07 eV for the spin of the negative moments, which add in squares. In these sums the two spins have 0.01 and 0.35 states per eV and atom, with root-mean-square velocities of 1.99 and 2.44 × 10⁵ m/s. With one relaxation time, the current's spin polarisation is 95%, in favour of the spin of the negative moments.", "The remaining notes are on the crystal's structure and ground state.", "Another structure of this formula, one from Alexandria in space group Pnma, lies 32 meV per atom below the crystal.", "DFT often gives a metal weak moments that the real one lacks, so this one's may not be real."]}, "run_times": {"this_property": ["r²SCAN single point with band energies, 7 runs (6 atoms, 360 k-points, spin-polarised): from 33 s (bands at 80 k-points) to 2.1 min (bands at 320 k-points) on 16 vCPUs (Intel Xeon), summing to 9.4 min.", "BoltzTraP2, band interpolation and Boltzmann transport, 4 runs (6 atoms): from 3 s (11 bands, 80 irreducible k-points) to 16 s (12 bands, 1,504 irreducible k-points) on 4 vCPUs (AMD EPYC), summing to 28 s.", "Together these used 2.5 vCPU-hours."]}}